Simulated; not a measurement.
{"formula": "Ca2Ga2O5", "space_group": "Ima2", "property": "Bader charges", "method": {"name": "r²SCAN, with Bader's analysis of the density", "program": "our DFT code", "known_error": "In our tests on over 100 crystals, our DFT code's and VASP's mean charges of an element differed by 0.01 e in the median, and by about 0.3 e at most, in perchlorates, where our DFT code's match a calculation with all the electrons."}, "notes": ["Sites are numbered by element in the order of the structure's list, and are given only where an element's atoms differ by 0.05 e or more.", "A Bader charge is not an oxidation state: in a salt it's usually smaller, and in an alloy it also counts how the atoms share the space.", "Our own script averages the atoms' charges, and gives any maximum of the density on a bond between two like atoms of a non-metal or metalloid to those atoms.", "The remaining notes are on the crystal's structure and ground state.", "The gap in r²SCAN is typically 20 to 30% too narrow, by our tests."], "values": {"mean_charges_e": {"Ca": 1.59, "Ga": 1.94, "O": -1.41}, "charges_of_unlike_sites_e": {"Ga1": 1.99, "Ga2": 1.88}, "mean_basin_volumes_Å3": {"Ca": 11.5, "Ga": 8.0, "O": 13.9}}, "structure": {"cell": {"a": 14.581, "b": 5.57, "c": 5.351}, "sites": [["Ca", "8c", 0.1071, 0.0276, 0], ["Ga", "4a", 0, 0, 0.4884], ["Ga", "4b", 0.25, 0.5706, 0.0354], ["O", "4b", 0.25, 0.6238, 0.3855], ["O", "8c", 0.0142, 0.7458, 0.2401], ["O", "8c", 0.1411, 0.0702, 0.4581]], "relaxed_in": "r²SCAN", "starting_structure": "a calculated one from the Materials Project"}, "ground_state": {"method": "r²SCAN", "program": "our DFT code", "energy_above_hull_meV_per_atom": 9, "magnetic_order": "none"}, "run_times": {"this_property": ["Our DFT code, r²SCAN single point with Bader charges (18 atoms, 200 k-points): 29 s on 4 vCPUs (AMD EPYC)."]}}